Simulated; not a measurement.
{"formula": "La5NiPb3", "space_group": "P6_3/mcm", "property": "Raman spectrum", "method": {"name": "harmonic modes at Γ, from force constants by displacements in r²SCAN", "program": "The DFT code, with our own scripts for the modes and their symmetries", "known_error": "In our tests on 8 metals, half of 23 measured Raman lines were met within 2.1%, but three were 13 to 15% off; none of those crystals had an imaginary mode at Γ."}, "notes": ["The lines' areas aren't calculated.", "Scattering by magnons is left out.", "A negative frequency is an imaginary one.", "The k-points can move a metal's low modes far: in our tests a denser mesh raised one by half in one metal, and made a large imaginary one real in another.", "The vibrations are calculated without spin–orbit coupling, which can shift them with such heavy atoms."], "caution": "Some of these results are doubtful; see the notes after them.", "structure": {"cell": {"a": 9.609, "c": 7.253}, "sites": [["La", "4d", "1/3", "2/3", 0], ["La", "6g", 0.2369, 0, 0.25], ["Ni", "2b", 0, 0, 0], ["Pb", "6g", 0.5981, 0, 0.25]], "relaxed_in": "r²SCAN", "starting_structure": "a calculated one from the Materials Project"}, "values": {"lines_allowed_by_symmetry": 10, "strongest_line_cm-1": null, "strongest_line_percent_of_area": null, "strongest_line_efficiency_1e-9_per_cm_per_sr": null, "total_efficiency_1e-9_per_cm_per_sr": null, "lines": [{"frequency_cm-1": -23, "symmetry": "E1g", "kinetic_energy_and_motion": "La 65%, Pb 35%"}, {"frequency_cm-1": 42, "symmetry": "E1g", "kinetic_energy_and_motion": "La 78%, Pb 22%"}, {"frequency_cm-1": 49, "symmetry": "E2g", "kinetic_energy_and_motion": "Pb 60%, La 40%"}, {"frequency_cm-1": 54, "symmetry": "E2g", "kinetic_energy_and_motion": "La 90%"}, {"frequency_cm-1": 66, "symmetry": "A1g", "kinetic_energy_and_motion": "Pb 90%"}, {"frequency_cm-1": 81, "symmetry": "E2g", "kinetic_energy_and_motion": "Pb 84%, La 16%"}, {"frequency_cm-1": 84, "symmetry": "E1g", "kinetic_energy_and_motion": "La 57%, Pb 43%"}, {"frequency_cm-1": 95, "symmetry": "E2g", "kinetic_energy_and_motion": "La 68%, Pb 32%"}, {"frequency_cm-1": 113, "symmetry": "E2g", "kinetic_energy_and_motion": "La 86%"}, {"frequency_cm-1": 122, "symmetry": "A1g", "kinetic_energy_and_motion": "La 90%"}], "optical_modes_by_where_symmetry_allows_them": {"Raman": "2A1g + 3E1g + 5E2g", "infrared": "3A2u + 5E1u", "neither Raman nor infrared": "3A2g + B1g + 4B1u + 2B2g + 2B2u + 4E2u"}}, "ground_state": {"method": "r²SCAN", "program": "dft", "energy_above_hull_meV_per_atom": 42, "magnetic_order": "ferromagnetic", "kind_of_order_is_decided_in_this_method": false}, "notes_on_the_results": {"notes": ["In r²SCAN the crystal has no gap, so any laser would be in resonance.", "An imaginary frequency means that in r²SCAN the crystal would distort along that vibration. Moving the atoms along the vibration at 23i cm⁻¹ would lower the space group to C2/c or C2/m, or further, depending on how its components are combined.", "Its harmonic spectrum, by frozen waves, has a mode of 23i cm⁻¹ at M, so the crystal may distort at 0 K, and all of this is for the undistorted structure. r²SCAN can invent an imaginary mode in a magnetic metal: in our test it gave a stable ferromagnet (hcp Co) a large one, in two programs.", "The remaining notes are on the crystal's structure and ground state.", "The magnetic order is undecided, since the lowest states are too close to rank with confidence. DFT often gives a metal weak moments that the real one lacks, so this one's may not be real."]}, "run_times": {"this_property": ["r²SCAN finite-difference Γ-point phonons with their ground state (18 atoms, 175 k-points, spin-polarised): 18 min on 16 vCPUs (Intel Xeon)."]}}